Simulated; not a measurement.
{"formula": "MnIn2F6", "space_group": "P-1", "property": "refractive index and optical absorption", "method": {"name": "r²SCAN+U by independent particles, moved to HSE06's gap, without excitons, local fields, phonons or spin–orbit coupling", "program": "dft", "known_error": "We have no test on magnets, and in our tests on 54 other crystals with direct gaps over 1.2 eV, it missed the refractive index measured below the gap by 3% on average."}, "notes": ["In a magnet one shift for all transitions is crude, and those within an ion's own shell, which colour many such crystals, are missing.", "Spin–orbit coupling, which is left out, may change the gap and this spectrum.", "The onsets share the error of HSE06's gap. We have no test on such magnets, and in our tests on 44 magnetic insulators of 3d metals HSE06 missed the measured gap by 0.7 eV on average.", "The remaining notes are on the crystal's structure and ground state.", "In our tests on five chlorides and bromides, the gap in r²SCAN with a U was up to 1.5 eV too narrow. We have tested no fluoride, whose gap may be several eV too narrow.", "r²SCAN+U can choose the wrong magnetic order, or give one to a crystal that really has none."], "structure": {"cell": {"a": 4.847, "b": 4.965, "c": 5.698, "alpha": 111.42, "beta": 101.65, "gamma": 89.95}, "sites": [["Mn", "1a", 0, 0, 0], ["In", "2i", 0.4217, 0.3777, 0.6549], ["F", "2i", 0.0629, 0.5995, 0.7636], ["F", "2i", 0.241, 0.9535, 0.3482], ["F", "2i", 0.3626, 0.24, 0.952]], "relaxed_in": "r²SCAN+U (U = 1.7 eV on Mn)", "starting_structure": "a calculated one from the Alexandria database"}, "values": {"refractive_index_at_long_wavelengths": 1.74, "electronic_permittivity": 3.02, "refractive_index_at_589_nm": 1.78, "refractive_index_at_589_nm_by_polarisation": {"at 23° from a": 1.69, "at 45° from b": 1.74, "at 26° from c": 1.91}, "birefringence_at_long_wavelengths": 0.166, "birefringence_at_589_nm": 0.214, "abbe_number": 21, "onset_of_direct_absorption_at_1_per_μm_eV": 3.84, "onset_above_band_gap_eV": 0.29, "onset_of_direct_absorption_at_10_per_μm_eV": 4.38, "direct_absorption_at_589_nm_per_μm": 0, "efficiency_of_an_ideal_solar_cell_0.5_μm_thick_by_direct_absorption_percent": 0.2}, "ground_state": {"method": "r²SCAN+U", "program": "dft", "energy_above_hull_meV_per_atom": 4, "magnetic_order": "antiferromagnetic"}, "notes_on_the_results": {"notes": ["Every transition is moved up by 0.93 eV, which makes the least direct gap 3.83 eV, as in HSE06. The band gap in HSE06 is 3.55 eV, and without phonons nothing is absorbed between the two.", "The transition across r²SCAN+U's least direct gap is weak: its Kane energy 2|p|²/m is 0.89 eV, as a mean over polarisations. The first transition at that point whose mean Kane energy is 1 eV or more lies 0.57 eV higher.", "Some polarisation reaches 1 per μm at 3.83 eV, and at 4.34 eV all of them do, a spread of 0.50 eV. The first polarisation lies at 12° from c and the last at 27° from a, 85° apart.", "Up to 11 eV, the mean ε₂, smoothed, has peaks of 2.7 at 5.0 eV, 2.1 at 7.0 eV, 1.9 at 8.3 eV and 1.9 at 10.0 eV."]}, "run_times": {"this_property": ["HSE06 single point with band energies (18 atoms, 32 k-points, bands at 5 k-points, spin-polarised): 46 s on 16 vCPUs (AMD EPYC).", "r²SCAN+U single point with independent-particle optics, 2 runs (18 atoms, 168 k-points, spin-polarised): 61 s (1 k-point for the optics, 39 empty bands) and 36 min (64 empty bands) on 16 vCPUs (AMD EPYC).", "Together these used 10 vCPU-hours."]}}